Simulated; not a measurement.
{"formula": "Rb2Li14Pb3O14", "space_group": "Immm", "property": "point defect", "of": {"defect": "Li on Rb's site"}, "method": {"name": "HSE06 supercell at one k-point, with the atoms held where r²SCAN left them after a search in PBEsol, and corrected for its size", "program": "VASP 6.6.1, with our DFT code for the band gap and the permittivities, and pydefect 0.10.1 for the correction"}, "notes": ["Charges from +2 to −2 were calculated, in a supercell of 132 atoms whose images lie 10.8 Å apart. There, at one mean-value k-point, away from Γ, VASP relaxed 16 defect structures with PBEsol, and then, with r²SCAN, the best at each charge that the defect held. A relaxation stops, often at its first step in the second functional, once it is predicted to gain under 4 meV more in the first or 8 meV in the second, and that gain is counted. One that runs out of steps may have up to 50 meV left. The size correction (after Kumagai and Oba) uses a static permittivity of 8.5 to 14.4 by axis.", "An electron that might trap itself beside it wasn't sought.", "The remaining notes are on the crystal's structure and ground state.", "The gap in r²SCAN is typically 20 to 30% too narrow, by our tests."], "caution": "Some of these results are doubtful; see the notes after them.", "structure": {"cell": {"a": 7.27, "b": 7.958, "c": 12.837}, "sites": [["Rb", "4e", 0.2671, 0, 0], ["Li", "4g", 0, 0.3421, 0], ["Li", "8l", 0, 0.3547, 0.2688], ["Li", "16o", 0.2273, 0.344, 0.1345], ["Pb", "2c", 0.5, 0.5, 0], ["Pb", "4i", 0, 0, 0.228], ["O", "4f", 0.2048, 0.5, 0], ["O", "8l", 0, 0.187, 0.3728], ["O", "8l", 0, 0.2184, 0.1289], ["O", "8m", 0.2915, 0, 0.2497]], "relaxed_in": "r²SCAN", "starting_structure": "a calculated one from the Materials Project"}, "values": {"stable_charges": null, "transition_levels": null}, "ground_state": {"method": "r²SCAN", "program": "our DFT code", "energy_above_hull_meV_per_atom": 0, "magnetic_order": "none"}, "notes_on_the_results": {"notes": ["VASP then ran HSE06 on three of the defect's structures and on the perfect cell, with the atoms held. Those are the states that were stable in r²SCAN or might become so, and the hybrid hasn't tested any other charge. The valence-band top is the perfect cell's highest level, moved by r²SCAN's step from its k-point to the true top, and the gap of 3.4 eV is HSE06's by our DFT code. These values leave out spin–orbit coupling, which widens the ground state's gap by 0.02 eV.", "Its levels in HSE06 aren't settled, since the study in r²SCAN, with self-interaction taken out, traps a hole on it, and the hybrid binds it less than that study does, and by under 0.6 eV if at all, on a structure from that study.", "Counting from the valence-band top, the study from r²SCAN's energies, in the same gap, has (+1/0) at 0.66 eV. That study's energy at a charge of +1 isn't plain r²SCAN's, whose self-interaction tends to spread a carrier. The trapped hole's energy is taken from its orbital, as calculated in the same structure without that carrier. Not all of that study's levels are settled.", "These further numbers aren't settled. By HSE06's own states, at +2, +1 and 0, the metastable (+1/0) lies 0.18 eV above the valence-band top, and (+2/0) lies 0.34 eV above the valence-band top."], "on_the_method": {"known_error": "This sort of defect wasn't checked systematically, but donors' levels deeper than 0.1 eV were 0.3 eV from measured ones on average, and anion vacancies' 0.5 eV."}}, "run_times": {"this_property": ["Our DFT code, r²SCAN single point (33 atoms, 32 k-points): 19 s on 4 vCPUs (AMD EPYC).", "Our DFT code, HSE06 single point with band energies (33 atoms, 32 k-points, bands at 2 k-points): 2.3 min on 16 vCPUs (AMD EPYC).", "Our DFT code, r²SCAN single point with band energies (33 atoms, 4×4×4 k-mesh, bands at 4 k-points): 7 s on 16 vCPUs (AMD EPYC).", "Our DFT code, r²SCAN DFPT Γ-point phonons, permittivity and Born charges with their ground state (33 atoms, 48 k-points, further k-points of its own for the field's response): 89 s on 16 vCPUs (AMD EPYC).", "pydefect, finite-size charge corrections, 23 runs: 2 to 14 s each on 4 vCPUs (AMD EPYC), summing to 1.8 min.", "Its runs, timed or not, include those on the perfect crystal, and the semilocal search for the defect's structures."]}}